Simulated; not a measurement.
{"formula": "Lu3Cu4Ge4", "space_group": "Immm", "property": "Bader charges", "method": {"name": "r²SCAN, with Bader's analysis of the density", "program": "our DFT code", "known_error": "In our tests on over 100 crystals, our DFT code's and VASP's mean charges of an element differed by 0.01 e in the median, and by about 0.3 e at most, in perchlorates, where our DFT code's match a calculation with all the electrons."}, "notes": ["Sites are numbered by element in the order of the structure's list, and are given only where an element's atoms differ by 0.05 e or more.", "A Bader charge is not an oxidation state: in a salt it's usually smaller, and in an alloy it also counts how the atoms share the space.", "Our own script averages the atoms' charges, and gives any maximum of the density on a bond between two like atoms of a non-metal or metalloid to those atoms.", "Electrons between the atoms, as in an electride, count as an atom's unless the density has a maximum there."], "structure": {"cell": {"a": 4.101, "b": 6.564, "c": 13.609}, "sites": [["Lu", "2a", 0, 0, 0], ["Lu", "4j", 0.5, 0, 0.371], ["Cu", "8l", 0, 0.3089, 0.3295], ["Ge", "4h", 0, 0.193, 0.5], ["Ge", "4i", 0, 0, 0.2168]], "relaxed_in": "r²SCAN", "starting_structure": "a calculated one from the Materials Project"}, "values": {"mean_charges_e": {"Lu": 1.63, "Cu": -0.25, "Ge": -0.97}, "charges_of_unlike_sites_e": {"Ge1": -1.18, "Ge2": -0.77}, "mean_basin_volumes_Å3": {"Lu": 14.5, "Cu": 14.1, "Ge": 20.8}}, "ground_state": {"method": "r²SCAN", "program": "our DFT code", "energy_above_hull_meV_per_atom": 0, "magnetic_order": "none"}, "run_times": {"this_property": ["Our DFT code, r²SCAN single point with Bader charges (11 atoms, 480 k-points): 53 s on 4 vCPUs (AMD EPYC)."]}}